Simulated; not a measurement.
{"formula": "Ni2Pt6B", "space_group": "Fm-3m", "property": "electric field gradients and quadrupole couplings", "method": {"name": "r²SCAN", "program": "our DFT code", "known_error": "In our tests on 74 crystals, none a known magnet or with a U, 83 quadrupole couplings lay typically 10% from the measured ones, but small ones can be far off, and in four salts with nearly degenerate d orbitals Fe's Mössbauer splittings were mostly 1.6 to 3 times too large."}, "notes": ["The gradients are for atoms at rest. Vzz is the tensor's principal value of largest size. A coupling is the size of eQVzz/h, for the isotope's tabulated quadrupole moment Q (Stone, IAEA, INDC(NDS)-0833, 2021). The gradients are calculated with harder PAW data than usual, which can change the gradients at elements other than Pt by about a tenth.", "Spin–orbit coupling is left out, which can move the gradients at and beside Pt. In our tests it moved some heavy elements' by next to nothing, and Bi's in Bi₂Se₃ by over half.", "The gradient at Pt is what is left of large parts that cancel. In our repeats of gradients over 0.3 × 10²¹ V/m² that passed our other checks, our DFT code's and VASP's sizes differed by over a quarter at 3 of 36 sites of Pd and 12 of 55 of Pt.", "The gradient at Ni is less sure than the known error says. In our repeats of gradients over 0.3 × 10²¹ V/m² that passed our other checks, our DFT code's and VASP's sizes differed by over a quarter at 17 of 48 sites of Ni and 12 of 44 of Ir, against 4% of all others.", "The gradients are those of the magnetic state, whose order, uneven filling of the orbitals or slight distortion can give a site a gradient or an asymmetry that the structure's symmetry forbids. Where it makes a site's atoms differ, the largest is given. An NQR line leaves out the hyperfine field of that order, which would split it.", "The remaining notes are on the crystal's structure and ground state.", "r²SCAN can give a metal moments that are too large, or that the real one lacks, and can choose the wrong order."], "caution": "Some of these results are doubtful; see the notes after them.", "structure": {"cell": {"a": 7.968}, "sites": [["Ni", "8c", 0.25, 0.25, 0.25], ["Pt", "24e", 0.2579, 0, 0], ["B", "4a", 0, 0, 0]], "relaxed_in": "r²SCAN", "starting_structure": "a calculated one from the Alexandria database"}, "values": {"sites": {"Ni": {"Vzz_1e21_V_per_m2": 11.8, "asymmetry": 0.0, "isotope": "61Ni", "quadrupole_coupling_size_MHz": 46.3, "highest_NQR_line_MHz": 23.1}, "B": {"Vzz_1e21_V_per_m2": -0.03}}}, "ground_state": {"method": "r²SCAN", "program": "our DFT code", "energy_above_hull_meV_per_atom": 97, "magnetic_order": "antiferromagnetic"}, "notes_on_the_results": {"notes": ["Among the atoms of Pt, Vzz lies along 3 different directions.", "By Löwdin's projections, Pt's d orbitals hold 8.99 electrons, and dxy + dx²−y² − (dxz + dyz)/2 − dz² is +0.26, with z along the axis of Vzz. These counts move charge from anions to cations, so they compare only between sites with like neighbours, and to about 0.03 electron. A positive imbalance makes Vzz more positive, but uneven p orbitals, which aren't counted, often outweigh it.", "At Ni and B, a coarser mesh of k-points may change the gradient by up to a quarter, or by 0.04 × 10²¹ V/m² where it is small.", "At B the asymmetry comes out as 0.00, and 11B's coupling and highest NQR line as 0.025 and 0.013 MHz. Only Vzz is given as a value, and it shows only that the gradient is near zero, since in a metal so small a one may be mostly the k-mesh's noise.", "The remaining notes are on the crystal's structure and ground state.", "In its magnetic order, a distortion strains the crystal by up to 1.1%, which is averaged out in the structure that is given."]}, "run_times": {"this_property": ["Our DFT code, r²SCAN single point with electric field gradients, 2 runs (18 atoms, spin-polarised, 800 eV cutoff): 50 s (392 k-points) and 63 s (864 k-points) on 16 vCPUs (AMD EPYC).", "Our DFT code, r²SCAN single point (18 atoms, 392 k-points, spin-polarised): 45 s on 16 vCPUs (AMD EPYC).", "Together these used 42 vCPU-minutes."]}}